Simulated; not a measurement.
{"step": "AlH2F* → AlHF* + H*", "face": "NiAl(100)", "about": "Part of a network of reactions for the thermal atomic layer deposition of NiAl on itself. The slab was cut from the crystal at rev-vdW-DF2's lattice (a = 2.881 Å), and is 8.6 Å thick, with its lowest 57% of atoms held and Al outermost. In rev-vdW-DF2 its surface energy is 26% above that of the lowest face that was tried, (110), at chemical potentials midway between those of the film's equilibria with its two neighbouring solids. In rev-vdW-DF2's tests of this slab with Cl, CO and an adatom, a finer k-mesh than the energies' moved an energy of adsorption by up to 0.02 eV (1.4%), a wider cell (where the site was the same) by 0.007 eV (0.4%), and more held layers by 0.03 eV (1.9%), where the percentages are of those energies' mean size.", "method": "Plane-wave PAW DFT in our DFT code. rev-vdW-DF2 made the structures and vibrations, from starts that learned potentials proposed, and r²SCAN+rVV10, optB88-vdW and RPBE are single points on those structures. optB88-vdW is close kin to rev-vdW-DF2, so their agreement shows little, and RPBE has no dispersion, so it binds large fragments too weakly. A star marks what is adsorbed. Each fragment is alone in its cell on a clean face, where a film that grows is crowded and rough. Energies are electronic, with no zero-point energy unless they say so. The slab is Al48Ni36, with its lowest 48 atoms held, in a cell of 1.00 nm² by 25 Å, with a dipole correction. Its k-mesh is 2×2 shifted for structures and 3×3 shifted for energies, which are extrapolated from a Gaussian smearing of 0.2 eV. Each energy had a search for lower electronic states. rev-vdW-DF2's also tested for a magnet, and the other methods have spin only where it found one. Wavenumbers are with the slab held still, so by the reduced mass the stretch of a bond to one of its atoms is too low, by up to about half where that atom is much the lighter. Reactants and products are each at their lowest found, and apart, from runs that aren't among those timed here. Free molecules and solids were relaxed in rev-vdW-DF2 too, in cells and meshes of their own, and each method has one cutoff for them and the slab. Atoms count as bonded within 1.22 times the sum of their covalent radii plus 0.1 Å, and hollows of different stacking aren't told apart.", "search": "The learned potential PET-MAD began 18 scans and 40 guesses with the bonds half made, and refined the lowest, which it also tried at 24 other places. Another learned potential climbed from 32 copies of the lowest tops. DFT tried 3 of the lowest paths, and a lower one may exist. Moves between sites and conformers are taken to be faster than the step. One calculator jumped between all these structures, which is the likely cause of any warning on its trajectory's energy.", "known_errors": ["Against 15 barriers of small molecules on Ru, Rh, Ir and NiAl, derived from measurements (three are those of functionals that match molecular beams, one of them RPBE), the mean absolute error was 0.41 eV (46% of the mean size) in rev-vdW-DF2, 0.50 (55%) in r²SCAN+rVV10, 0.35 (39%) in optB88-vdW and 0.16 (18%) in RPBE. On average rev-vdW-DF2 put the 7 from the gas 0.56 eV (77%) too low, the 5 splittings on the surface 0.29 eV (31%) too low and the 3 recombinations 0.28 eV (22%) too high. In rev-vdW-DF2, 29 differences between them of over 0.2 eV (0.87 on average) were 58% off, and 86% had the right sign. So rev-vdW-DF2 missed our pass mark (0.2 eV and 25%, with differences under 50% off and 85% right in sign). RPBE met it. Trends between faces are barely tested. No measured case had a halogen, a precursor or a large ligand, or was on Mo or a silicide.", "In all 26 whole reactions that were checked against tabulated enthalpies (of metal halides, carbonyls and RuO₄), all four methods put the way from the gaseous precursor to the film too far uphill, by a mean 1.6 to 1.9 eV a molecule (47% to 57% of the mean size). Their spread doesn't show this error, and how it's shared among the steps is unknown.", "A random 162 steps were searched again on PET-MAD alone, about three times as hard and from another seed. In rev-vdW-DF2 its top was over 0.1 eV lower (about 14% of a typical barrier) in 24, and that much higher in 11. Only 10 of the lower ones were converged saddles that lead to the products, and those were at most 0.5 eV lower.", "As a test of the program alone, VASP made r²SCAN+rVV10 single points on the same structures for 1099 steps of smaller fragments without spin. Its barriers differed from our DFT code's by a mean 0.004 eV (0.6% of their mean size), and by at most 0.03."], "outcome": "The top is a saddle that was converged on DFT's forces, with a negative curvature along its mode. DFT relaxations from its two sides gave the structures before and after it. Those could stop at 0.05 eV/Å, so either may be a shelf and no true minimum.", "top_above_the_reactants_eV": {"rev-vdW-DF2": 0.41, "r²SCAN+rVV10": 0.5, "optB88-vdW": 0.4, "RPBE": 0.39, "range": "0.11 eV, 26% of their mean size (0.10 eV without RPBE)"}, "top_above_the_free_molecule_eV": {"rev-vdW-DF2": -2.19, "r²SCAN+rVV10": -2.43, "optB88-vdW": -2.17, "RPBE": -1.8, "range": "0.63 eV, 29% of their mean size (0.26 eV without RPBE)", "signs": "agree"}, "reaction_energy_eV": {"rev-vdW-DF2": -0.12, "r²SCAN+rVV10": -0.09, "optB88-vdW": -0.14, "RPBE": -0.17, "range": "0.08 eV, 62% of their mean size (0.05 eV without RPBE)", "signs": "agree"}, "rates": {"about": "By transition-state theory, at kT/h over the highest in free energy of the top and the two sides, with no tunnelling, diffusion or count of equivalent paths. Where two fragments meet, a constant is per site, and is to be multiplied by both coverages. The adsorbate's atoms vibrate harmonically on a rigid slab, with imaginary modes and those under 50 cm⁻¹ raised to that, which understates the entropy of what is loosely bound.", "°C": [200, 300, 400], "forward": {"rev-vdW-DF2_zero_point_change_to_the_top_eV": -0.07, "rev-vdW-DF2_prefactor_over_the_top_at_300_°C_per_s": "1.4e+13", "log10_rate_constant_per_s": {"rev-vdW-DF2": [9.5, 10.2, 10.7], "r²SCAN+rVV10": [8.5, 9.3, 10.0], "optB88-vdW": [9.5, 10.2, 10.7], "RPBE": [9.7, 10.3, 10.8], "range": [1.2, 1.0, 0.8], "range_without_RPBE": [1.0, 0.9, 0.7]}}, "backward": {"rev-vdW-DF2_zero_point_change_to_the_top_eV": -0.04, "rev-vdW-DF2_prefactor_over_the_top_at_300_°C_per_s": "7.3e+12", "log10_rate_constant_per_s": {"rev-vdW-DF2": [7.6, 8.6, 9.2], "r²SCAN+rVV10": [6.9, 8.0, 8.7], "optB88-vdW": [7.4, 8.4, 9.1], "RPBE": [7.2, 8.2, 8.9], "range": [0.7, 0.6, 0.5], "range_without_RPBE": [0.7, 0.6, 0.5]}}, "from_the_gas": {"about": "Of an ideal gas that is trapped at every collision, and then either leaves or takes this step, on 15 sites a nm².", "collisions_per_site_and_s_at_10_Pa": [12000.0, 11000.0, 9800.0], "log10_chance_per_collision": {"rev-vdW-DF2": [0.0, 0.0, 0.0], "r²SCAN+rVV10": [0.0, 0.0, 0.0], "optB88-vdW": [0.0, 0.0, 0.0], "RPBE": [0.0, 0.0, 0.0], "range": [0.0, 0.0, 0.0], "range_without_RPBE": [0.0, 0.0, 0.0]}}}, "in_rev-vdW-DF2": {"apart": {"AlH2F*": "Al to 4 Al; H to 1 Al (×2)", "AlHF*": "Al to 4 Al; H to 1 Al", "H*": "H to 1 Al"}, "along_the_path": {"before": {"eV_against_the_top_on_the_structures_mesh": -0.43, "parting_Al1–H3_Å": 1.81, "bonded": "Al to 4 Al; H to 1 Al (×2)"}, "top": {"eV_against_the_top_on_the_structures_mesh": 0.0, "parting_Al1–H3_Å": 3.1, "bonded": "Al to 4 Al; H to 1 Al (×2)"}, "after": {"eV_against_the_top_on_the_structures_mesh": -0.42, "parting_Al1–H3_Å": 4.62, "bonded": "Al to 4 Al; H to 1 Al (×2)"}}, "at_the_top": {"bonds_to_the_slab_Å": {"Al1–Al(s)": [2.61, 2.68, 2.91, 3.04], "H3–Al(s)": [1.67], "H4–Al(s)": [1.7]}, "own_bonds_Å": {"Al1–F2": 1.67, "Al1–H4": 1.81}, "bader_charge_e": -1.39, "bader_charges_e": {"Al1": 1.04, "F2": -0.88, "H3": -0.73, "H4": -0.82}, "work_function_eV": {"clean": 4.22, "with_it": 5.0}, "largest_move_of_a_slab_atom_Å": 0.15, "wavenumbers_cm-1": "405i 66 85 141 163 210 478 566 792 1007 1460 1502", "structure_Å": "Al1 0.00 0.00 1.96; F2 -0.06 0.14 3.62; H3 0.13 3.05 1.43; H4 1.60 0.79 1.64; Al(s) -0.40 2.31 0.03; Al(s) 2.01 0.71 -0.01; Al(s) -1.90 -0.03 0.07; Al(s) 0.41 -1.73 0.05"}}, "notes": ["No barrier was sought between the gas and its adsorbed state."], "run_times": ["a search for a fragment's poses with the learned potential PET-MAD (88 atoms): 180 s on 16 vCPUs (Intel Xeon).", "a search for a step's saddles with the learned potential PET-MAD (88 atoms): 835 s on 16 vCPUs (AMD EPYC).", "rev-vdW-DF2 search for a saddle and its ends in our DFT code, with the learned potential PET-MAD choosing the steps (88 atoms): 659 s on 16 vCPUs (AMD EPYC).", "rev-vdW-DF2 relaxation of a slab in our DFT code (84 atoms): 53 s on 16 vCPUs (Intel Xeon).", "rev-vdW-DF2 single point on a slab in our DFT code, with a search for lower electronic states, 3 runs (84 to 88 atoms): 25 to 516 s each on 16 vCPUs (AMD EPYC, Intel Xeon).", "r²SCAN+rVV10 single point on a slab in our DFT code, with a search for lower electronic states, 2 runs (84 to 88 atoms): 113 to 214 s each on 16 vCPUs (AMD EPYC, Intel Xeon).", "optB88-vdW single point on a slab in our DFT code, with a search for lower electronic states, 2 runs (84 to 88 atoms): 37 to 41 s each on 16 vCPUs (AMD EPYC, Intel Xeon).", "RPBE single point on a slab in our DFT code, with a search for lower electronic states, 2 runs (84 to 88 atoms): 31 to 58 s each on 16 vCPUs (AMD EPYC, Intel Xeon).", "searches for saddles and their ends with a learned potential, and not DFT (88 atoms): 16 s on one shared H100.", "rev-vdW-DF2 force constants of an adsorbate by finite differences in our DFT code (88 atoms): 260 s on 16 vCPUs (AMD EPYC)."]}